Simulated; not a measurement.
{"formula": "Zn2TeSe", "space_group": "P3m1", "property": "point defect", "of": {"defect": "interstitial Te"}, "method": {"name": "r²SCAN+rVV10 supercell at one k-point, searched from several starting structures in PBEsol, corrected for its size, and set against HSE06's band edges", "program": "VASP 6.6.1, with our DFT code for the band edges and the permittivity, and pydefect 0.10.1 for the correction"}, "notes": ["Charges from +2 to −2 were calculated, in a supercell of 48 atoms whose images lie 10.7 Å apart. There, at one mean-value k-point, away from Γ, VASP relaxed 23 defect structures with PBEsol, and then, with r²SCAN+rVV10, the best at each charge that the defect held. A relaxation stops, often at its first step in the second functional, once it is predicted to gain under 4 meV more in the first or 8 meV in the second, and that gain is counted. One that runs out of steps may have up to 50 meV left. The size correction (after Kumagai and Oba) uses a static permittivity of 9.7 to 10.1 by axis.", "The remaining notes are on the crystal's structure and ground state.", "Without spin–orbit coupling, a narrow gap in r²SCAN+rVV10 of a compound of Sb, Te, Hg or Tl can be too wide as well as too narrow.", "With spin–orbit coupling a gap in r²SCAN+rVV10 is usually too narrow, so it needn't be nearer the real one than the gap without."], "caution": "Some of these results are doubtful; see the notes after them.", "structure": {"cell": {"a": 4.139, "c": 6.809}, "sites": [["Zn", "1a", 0, 0, 0], ["Zn", "1b", "1/3", "2/3", 0.4679], ["Te", "1a", 0, 0, 0.613], ["Se", "1b", "1/3", "2/3", 0.1092]], "relaxed_in": "r²SCAN+rVV10", "starting_structure": "a calculated one from the Alexandria database"}, "values": {"host_band_gap_eV": 1.5, "stable_charges": [2, 0], "further_charges_may_be_stable": true, "transition_levels": [{"charges": "+2/0", "above_valence_band_eV": 0.07, "below_conduction_band_eV": 1.43}], "formation_energy_with_fermi_level_at_valence_band_top_eV": {"+2": 2.44, "+1": 2.52, "0": 2.57, "-1": 4.15, "-2": 5.78}, "formation_energy_with_fermi_level_in_mid_gap_eV": 2.57, "growth_for_these_energies": {"favours_the_defect": "most", "chemical_potentials_from_elements_at_0_K_eV": {"Te": 0.0}, "in_equilibrium_with": ["the phases into which the crystal would decompose, in its place", "elemental Te"]}, "opposite_growth": {"chemical_potentials_from_elements_at_0_K_eV": {"Te": -1.07}, "in_equilibrium_with": ["the phases into which the crystal would decompose, in its place", "elemental Zn", "solid ZnTe from the Materials Project"], "adds_to_formation_energy_eV": 1.07}}, "ground_state": {"method": "r²SCAN+rVV10", "program": "our DFT code", "energy_above_hull_meV_per_atom": 36, "magnetic_order": "none"}, "notes_on_the_results": {"notes": ["Aligned by the mean electrostatic potential, HSE06's valence-band top lies 0.26 eV below r²SCAN+rVV10's, and its conduction-band bottom 0.26 eV above r²SCAN+rVV10's, whose gap is 0.99 eV with the supercell's settings. These values leave out spin–orbit coupling, which narrows the ground state's gap by 0.26 eV. Unless it is said below, a deep level stays put while those edges move, so its depth changes by that edge's shift.", "The level (+2/0) takes more than one electron at once, but there the charge +1 lies 0.02 eV higher, so near that a negative U isn't shown. No negative state was found to be stable in the gap (though the crossing (0/−1) lies only 0.08 eV inside the conduction band).", "At a charge of 0, it has 1 Se at 2.51 Å and 2 Zn at 2.56 Å, and one Se atom has moved 1.4 Å away from it. At a charge of +2, it has 1 Zn at 2.55 Å, 1 Se at 2.58 Å and 1 Te at 2.76 Å, and one Zn atom has moved 1.6 Å away from it.", "At a charge of −2 it or the atoms near it can rearrange, but the best such structure that was found misses being stable by 0.20 eV where it comes nearest: it has 3 Zn at 2.54 to 2.56 Å and 1 Se at 3.09 Å, and 3 Se atoms have moved 0.7 Å away from it.", "These energies put the crystal 36 meV per atom above its competing phases of other formulas, so it is taken as level with them, which narrows the chemical potentials' range or fixes them.", "At a charge of −2 at least one starting structure didn't settle, or rearranged the whole cell, and is left out. That near the valence-band top, and at so high a charge, (+2/0) may not lie in the gap at all, given the error of the correction for the cell's size. Not every starting structure settled in the search for a distortion that traps a hole at a charge of −2, so a lower state at a charge of −1 may have been missed.", "These further numbers aren't settled. At a charge of −1 the search for a trapped hole found one that is bound by 1.63 eV, but without the hole that structure relaxes in PBEsol to 0.15 eV below the counted one at −2.", "The level (+2/0) lies inside r²SCAN's own valence band, and would leave the gap if it moved with that edge to HSE06's. Only its likeliest places were calculated, so a lower one may have been missed. Only the nearest neighbours are listed, so longer bonds may be left out.", "The remaining notes are on the crystal's structure and ground state.", "Another structure of this formula, one from Alexandria in space group I-42d, lies 22 meV per atom below the crystal."], "on_the_method": {"known_error": "This sort of defect wasn't checked systematically, but donors' levels deeper than 0.1 eV were 0.4 eV from measured ones on average, and anion vacancies' 0.6 eV; formation energies were 0.5 eV off for Schottky and Frenkel pairs, nearly all in halides, and a like calculation of neutral oxygen vacancies was 0.8 eV off."}}, "run_times": {"this_property": ["Our DFT code, r²SCAN single point, 2 runs (4 atoms): 5 s (144 k-points) and 7 s (450 k-points) on 4 vCPUs (AMD EPYC).", "Our DFT code, r²SCAN single point with band energies, 2 runs (4 atoms, 144 k-points): 5 s (bands at 4 k-points) and 9 s (bands at 82 k-points) on 4 vCPUs (AMD EPYC).", "Our DFT code, HSE06 single point (4 atoms, 196 k-points): 19 s on 16 vCPUs (AMD EPYC).", "Our DFT code, r²SCAN single point with band energies (4 atoms, 240 k-points, bands at 4 k-points): 5 s on 4 vCPUs (AMD EPYC).", "Our DFT code, r²SCAN DFPT Γ-point phonons, permittivity and Born charges with their ground state (4 atoms, 288 k-points, 972-point k-mesh for the density and further k-points of its own for the field's response): 25 s on 16 vCPUs (AMD EPYC).", "pydefect, finite-size charge corrections, 29 runs: 2 to 5 s each on 4 vCPUs, summing to 69 s.", "Its runs, timed or not, include those on the perfect crystal, and any on an element, but not those behind its hull of competing phases."]}}